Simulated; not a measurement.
{"formula": "K3CdB5O10", "space_group": "P2_1/c", "property": "the gap in a hybrid that is tuned to an exact condition in this crystal", "method": {"name": "an optimally tuned hybrid, starting from the crystal as relaxed in r²SCAN", "program": "Our DFT code; Quantum ESPRESSO 7.5 and the patched development version 8.0dev_s227 for the tuning; Wannier90 4.0.3", "run_in": "an optimally tuned hybrid with r²SCAN's spin–orbit coupling", "in_general": "It is a PBE-based variant of Wing et al.'s hybrid (arXiv:2012.03278). Exact exchange has a share 1/ε∞ at long range. At short range it is tuned until removing an electron from a valence Wannier function costs its level's depth. Elements beyond Ni bring spin–orbit coupling. On 16 simple solids' measured cells, ours missed measured gaps by 0.13 eV on average, 0.4 at worst, allowing for omitted zero-point motion. Quantum ESPRESSO gives the energies, Wannier90 the function, pydefect the images' term and our DFT code the bands. Our own scripts find the share and the function's level and spread, and take spin–orbit coupling and off-mesh edges from a simpler hybrid.", "caveats": ["With r²SCAN's permittivity in place of a hybrid's, this version's gaps lay 0.1 eV under the published method's on average in 16 solids, and 0.3 eV under at most."]}, "notes": ["The crystal as relaxed in r²SCAN was calculated, with no atom moved, in a hybrid based on PBE whose share of exact exchange changes smoothly with the distance between electrons, from one value to another, and is half-way at 1.3 Å. That distance, set by a range parameter of 0.2 per bohr, is held fixed. Quantum ESPRESSO and Wannier90 tuned the share, and our DFT code gave the bands.", "This is the gap of a rigid lattice. Zero-point motion narrows MgO's by 0.5 eV and LiF's by 1.2 (Miglio et al., arXiv:2011.12765; Engel et al., arXiv:2205.04265)."], "caution": "Some of these results are doubtful; see the notes after them.", "structure": {"cell": {"a": 7.563, "b": 18.825, "c": 8.364, "beta": 120.75}, "sites": [["K", "4e", 0.1064, 0.0778, 0.132], ["K", "4e", 0.1334, 0.0636, 0.6959], ["K", "4e", 0.3076, 0.7471, 0.0735], ["Cd", "4e", 0.4113, 0.5891, 0.3638], ["B", "4e", 0.0251, 0.1858, 0.3461], ["B", "4e", 0.2748, 0.2178, -0.0123], ["B", "4e", 0.3558, 0.5718, 0.9839], ["B", "4e", 0.3765, 0.565, 0.7007], ["B", "4e", 0.4003, 0.1544, 0.5513], ["O", "4e", 0.07, 0.2415, 0.8836], ["O", "4e", 0.1619, 0.6667, 0.2866], ["O", "4e", 0.1802, 0.1372, 0.4466], ["O", "4e", 0.2748, 0.5462, 0.0815], ["O", "4e", 0.2811, 0.5457, 0.8017], ["O", "4e", 0.3275, 0.5279, 0.5452], ["O", "4e", 0.3057, 0.1477, 0.0033], ["O", "4e", 0.4298, 0.2319, 0.5656], ["O", "4e", 0.5024, 0.6246, 0.0487], ["O", "4e", 0.5067, 0.6226, 0.7608]], "relaxed_in": "r²SCAN", "starting_structure": "a measured one from the Crystallography Open Database"}, "values": {"band_gap_by_the_optimally_tuned_hybrid_in_eV": 7.71, "excess_of_the_least_direct_gap_over_the_band_gap_by_the_optimally_tuned_hybrid_in_eV": null, "tuned_share_of_exact_exchange_at_short_range_in_%": 35, "spread_of_the_Wannier_function_that_it's_tuned_on_in_Å²": 0.99}, "notes_on_the_results": {"notes": ["At long range the share is 40.8%, the inverse of the electronic permittivity, which by perturbation theory in r²SCAN is 2.45, the mean of the principal values 2.43, 2.46 and 2.47.", "The share at short range was tuned on a Wannier function of the topmost isolated valence bands (32 per formula unit). Of the functions nearest to O, which make up 96% of the levels near the valence top, it had the highest mean level in a first trial. Its centre is at O, and its spread is 0.99 Å².", "In exact theory, taking an electron out of the highest filled level costs just that level's depth. A solid's bands are too spread out to show whether a hybrid obeys this, so it is asked of the function. In a cell of 152 atoms, with 0.53 eV added for the hole's periodic images, taking the electron out cost 0.14 eV more than the depth at a share of 32%, and 0.04 eV less than the depth at a share of 36%. A straight line through those gives the tuned share, 35.0%. An error of a tenth in the images' term would move that by 1.2 points.", "Band gap in the tuned hybrid, with r²SCAN's change from spin–orbit coupling: 7.71 eV. Without the coupling the band gap is 7.71 eV, indirect, from a point near k = (0.33, 0, −0.4) to Γ. The least direct gap is 7.77 eV, at Γ. Here k is in the reciprocal axes of the conventional cell.", "The hybrid's own run with the coupling didn't finish, so the change that the coupling makes is r²SCAN's. Where that change is large, the gap may be up to 0.2 eV too wide. Whether it is direct with the coupling isn't known."], "on_the_method": {"caveats": ["The hybrid's own run with the coupling didn't finish, so the change that the coupling makes is r²SCAN's. Where that change is large, the gap may be up to 0.2 eV too wide."]}}, "run_times": {"this_calculation": ["Our DFT code, r²SCAN DFPT permittivity and Born charges with their ground state (76 atoms, 10 k-points, further k-points of its own for the field's response): 3.2 min on 16 vCPUs (Intel Xeon).", "pydefect, image-charge correction: 2 s on 4 vCPUs (AMD EPYC).", "Our DFT code, PBE-based global hybrid single point with band energies (76 atoms, 6 k-points, bands at 7 k-points): 12 min on 32 vCPUs (Intel Xeon).", "Our DFT code, range-separated hybrid single point (76 atoms, 6 k-points): 4.9 min on 32 vCPUs (Intel Xeon).", "Our DFT code, r²SCAN+SOC single point with band energies (76 atoms, 8 k-points, with a search for the band edges over many further k-points): 69 s on 16 vCPUs (AMD EPYC).", "Our DFT code, check of an input that wasn't run, unfinished: 18 s on 32 vCPUs (AMD EPYC)."]}}